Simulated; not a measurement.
{"formula": "Hf2MnRh", "space_group": "P4/mmm", "property": "relaxed structure and formation energy", "method": {"name": "r²SCAN", "program": "our DFT code", "known_error": "On alloys and other crystals with few anions or none in our tests, it missed measured formation enthalpies by 0.05 eV per atom and volumes by 1.5% on average. Its competing phases and elements may have used any of our builds. Put on one zero, their energies agreed within 0.13 meV per atom in nine of ten, but about one magnetic run in fifty ended in another state."}, "notes": ["A learned potential took the relaxation's first steps, and DFT finished it. No distortion of lower symmetry was looked for, except any that an order of spins or orbitals brings, so the crystal may be unstable against one.", "The values with spin–orbit coupling rest on a further run, with no atom moved. All the others leave it out. In our tests on six compounds, our DFT code and VASP differed by 0.01 eV per atom on average in the coupling's effect on the formation energy.", "The hull is built from a list of measured and predicted phases of these elements, in the same method. Most of those were relaxed by a learned potential and then loosely by DFT, which in a few left the potential's cell as it was.", "In our tests the cohesive energies of 22 transition metals missed by 0.4 eV per atom on average, and a compound carries its elements' errors in proportion.", "The states at the Fermi level are averaged over about 0.1 eV.", "The formation energy is relative to hcp Hf, antiferromagnetic δ-Mn (lower in r²SCAN than its usual form) and fcc Rh."], "values": {"formation_energy_eV_per_atom": -0.489, "energy_above_hull_meV_per_atom": 59, "cohesive_energy_eV_per_atom": 5.84, "band_gap_eV": 0.0, "states_at_fermi_level_per_eV_per_atom": 0.31, "unenhanced_sommerfeld_coefficient_mJ_per_K2_per_mol_of_atoms": 0.74, "density_g_per_cm3": 13.06, "volume_Å3_per_atom": 16.37, "magnetic_order": "none", "formation_energy_with_spin_orbit_eV_per_atom": -0.499, "band_gap_with_spin_orbit_eV": 0.0, "states_at_fermi_level_with_spin_orbit_per_eV_per_atom": 0.31, "dimensions_of_bonding": 3, "is_polar": false, "nearest_neighbours_Å": {"Hf–Mn": 2.77, "Hf–Rh": 2.77}, "neighbours": {"Hf": "4 Mn at 2.77 Å, 4 Rh at 2.77 Å and 6 Hf (4 at 3.18 and 2 at 3.24 Å)", "Mn": "8 Hf at 2.77 Å, 4 Rh at 3.18 Å and 2 Mn at 3.24 Å", "Rh": "8 Hf at 2.77 Å, 4 Mn at 3.18 Å and 2 Rh at 3.24 Å"}, "lowest_mixture_of_other_formulas": [{"formula": "HfMn2", "space_group": "P6_3/mmc", "share_of_atoms": 0.375, "formation_energy_eV_per_atom": -0.192, "structure_is_from": "the Materials Project"}, {"formula": "Hf2Rh", "space_group": "Fd-3m", "share_of_atoms": 0.375, "formation_energy_eV_per_atom": -0.639, "structure_is_from": "the Materials Project"}, {"formula": "HfRh", "space_group": "Cmcm", "share_of_atoms": 0.25, "formation_energy_eV_per_atom": -0.946, "structure_is_by_analogy": true}], "energy_above_that_mixture_meV_per_atom": 59}, "structure": {"cell": {"a": 4.498, "c": 3.237}, "sites": [["Hf", "2e", 0, 0.5, 0.5], ["Mn", "1a", 0, 0, 0], ["Rh", "1c", 0.5, 0.5, 0]], "relaxed_in": "r²SCAN", "before_relaxation": {"source": "a calculated one from the Open Quantum Materials Database", "space_group": "P4/mmm", "cell": {"a": 4.508, "c": 3.25}, "sites": [["Hf", "2e", 0, 0.5, 0.5], ["Mn", "1a", 0, 0, 0], ["Rh", "1c", 0.5, 0.5, 0]]}}, "notes_on_the_results": {"notes": ["Another structure of this formula, one from OQMD in space group P4/mmm too but with its atoms arranged differently, lies 55 meV per atom below the crystal. That structure has a formation energy of −0.544 eV per atom and 16.3 Å³ per atom, and is listed with 4 atoms in its primitive cell. On its own mesh of k-points, that structure's gap is zero in r²SCAN.", "This is the lowest state found from 14 collinear starts. With the two compared states relaxed and with the full k-points, this state lies 140 meV per Mn below parallel spins. Of the final runs with clear moments, the lowest is antiferromagnetic, with moments of up to 2.6 μB, and lies 110 meV per Mn above the ground state."]}, "run_times": {"relaxation_and_ground_state": ["The learned potential PET-OMat, first guess at the structure, which DFT may not use (4 atoms): 7 s on 4 vCPUs (AMD EPYC).", "Our DFT code, r²SCAN single point, 17 runs: from 7 s (4 atoms, 448 k-points, light settings) to 67 s (16 atoms, 128 k-points, spin-polarised, light settings) on 4 vCPUs (Intel Xeon), summing to 8.2 min.", "Our DFT code, r²SCAN single point (16 atoms, 128 k-points, spin-polarised, light settings): 45 s on 16 vCPUs (Intel Xeon).", "Our DFT code, r²SCAN relaxation, 3 runs (4 atoms): from 17 s (512 k-points, 4 steps) to 30 s (504 k-points, spin-polarised, 6 steps) on 4 vCPUs (Intel Xeon), summing to 71 s.", "Our DFT code, r²SCAN relaxation, 4 runs: from 20 s (8 atoms, 256 k-points, spin-polarised, 4 steps) to 35 s (4 atoms, 2,940 k-points, spin-polarised, 5 steps) on 16 vCPUs (Intel Xeon), summing to 1.7 min.", "Our DFT code, r²SCAN single point (4 atoms, 432 k-points, spin-polarised, light settings): 26 s on 4 vCPUs (Intel Xeon).", "Our DFT code, r²SCAN single point with band energies (4 atoms, 648 k-points, bands at 312 k-points): 20 s on 4 vCPUs (Intel Xeon).", "Our DFT code, r²SCAN single point with density of states (4 atoms, 2,662 k-points): 27 s on 4 vCPUs (Intel Xeon).", "Our DFT code, r²SCAN+SOC single point with density of states (4 atoms, 2,662 k-points): 30 s on 16 vCPUs (Intel Xeon).", "Together these used 90 vCPU-minutes."]}}